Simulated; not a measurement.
{"formula": "Sn0.857Cr0.143Se2", "space_group": "P-3m1", "property": "random alloy", "of": {"alloy": "Sn1-xCrxSe2", "x": 0.143}, "method": {"name": "r²SCAN+rVV10 on a special quasirandom cell of 63 atoms, at 0 K and without the entropy of mixing", "program": "The DFT code, and icet 4.0 for the arrangement", "known_error": "We have no test on such alloys, and in our tests on eight alloys of two metals, the mixing energy missed the measured or fitted one by 17 meV per atom on average, and by 48 in Cu–Au."}, "notes": ["In our tests two codes' mixing energies differed by up to 1.3 meV per atom, which here would be 0.03 eV in the interaction parameter.", "In our tests on metals, r²SCAN made strong magnets' moments 14% too large on average, and gave moments to many that have no magnetic order, which can also shift a mixing energy.", "Without a U, r²SCAN's gap in a compound with moments on an open d shell can be several times too narrow, or missing.", "The cell holds only 3 Cr atoms, so it is a rough stand-in for a random alloy.", "The distances are means over each shared site's 6 nearest atoms.", "The formation energy is relative to antiferromagnetic bcc Cr, grey Sn and trigonal Se."], "values": {"mixing_energy_meV_per_atom": 16.7, "interaction_parameter_eV_per_shared_site": 0.408, "formation_energy_eV_per_atom": -0.457, "net_spin_moment_μB_per_atom": 0.13, "mean_sizes_of_spin_moments_in_atomic_spheres_μB": {"Cr": 2.84}, "density_g_per_cm3": 5.89, "volume_Å3_per_atom": 25.09, "volume_above_vegards_law_percent": -1.2, "mean_nearest_neighbour_distances_Å": {"Sn–Se": 2.71, "Cr–Se": 2.55}}, "structure": {"cell": {"a": 3.824, "c": 5.944}, "sites": [[{"Sn": 0.857, "Cr": 0.143}, "1a", 0, 0, 0], ["Se", "2d", "1/3", "2/3", 0.2577]], "relaxed_in": "r²SCAN+rVV10", "starting_structure": "one between the relaxed SnSe2 and CrSe2, both begun in the structure of SnSe2, which is a measured one from the Crystallography Open Database"}, "ground_state": {"method": "r²SCAN+rVV10", "program": "dft", "energy_above_hull_meV_per_atom": 23}, "notes_on_the_results": {"notes": ["The cell has no gap in r²SCAN+rVV10, so HSE06 wasn't run.", "By a learned potential, CrSe2 would distort in this structure and gain 10 meV per atom. Its energy and volume leave that out, while the alloy's cell was free to distort, so the mixing energy may be too low, and the departure from Vegard's law may be the distortion's.", "Among measured and predicted phases the hull is of SnSe2 (P-3m1), Cr2Se3 (R-3) and Se, and lies 6 meV per atom below the end members in this structure, from which the mixing energy is taken.", "The mixing energy takes the end members on the cell's own k-points, and would be 16.7 meV per atom with them on their usual meshes. In our tests on small cells of metals, the k-points left errors of up to 4 meV per atom in the mixing energy.", "The cell's spins were started in the ferromagnetic order that was found for CrSe2. No other start was tried, so a lower state may exist, and a real alloy's spins may be disordered. The mixing energy is taken from each end member's own lowest state, which for SnSe2 has no moments.", "The structure is the supercell's average, in SnSe2's symmetry, and the atoms lie up to 0.21 Å from its sites. A learned potential took the relaxation's first steps, and DFT finished it."]}, "run_times": {"this_property": ["r²SCAN+rVV10 single point, 2 runs (3 atoms): 3 s (196 k-points) and 4 s (144 k-points, spin-polarised) on 4 vCPUs.", "r²SCAN+rVV10 relaxation, 2 runs (3 atoms): 6 s (144 k-points, 6 steps) and 9 s (576 k-points, 4 steps) on 4 vCPUs.", "r²SCAN+rVV10 single point with band energies, 3 runs (3 atoms, 320 k-points): from 4 s (bands at 36 k-points) to 5 s (bands at 62 k-points) on 4 vCPUs, summing to 14 s.", "r²SCAN+rVV10+SOC single point with band energies (3 atoms, 196 k-points, bands at 13 k-points): 6 s on 4 vCPUs (Intel Xeon 6975P-C).", "The learned potential PET-OMat, first guess at the structure, which DFT may not use (3 atoms): 9 s on 4 vCPUs (AMD EPYC).", "r²SCAN+rVV10 single point, 12 runs: from 5 s (3 atoms, 600 k-points, light settings) to 75 s (3 atoms, 1,680 k-points, spin-polarised) on 4 vCPUs, summing to 3.0 min.", "r²SCAN+rVV10 single point, 9 runs (spin-polarised): from 8 s (6 atoms, 300 k-points, light settings) to 9.2 min (63 atoms, 80 k-points) on 16 vCPUs (Intel Xeon), summing to 11 min.", "r²SCAN+rVV10 relaxation, 7 runs (spin-polarised): from 13 s (3 atoms, 847 k-points, 7 steps) to 13 min (63 atoms, 36 k-points, 5 steps) on 16 vCPUs (Intel Xeon), summing to 15 min.", "r²SCAN+rVV10 relaxation, 2 runs (3 atoms, spin-polarised): 10 s (288 k-points, 3 steps) and 13 s (240 k-points, 6 steps) on 4 vCPUs (Intel Xeon).", "r²SCAN+rVV10 single point with band energies (3 atoms, 3,600 k-points, bands at 348 k-points, spin-polarised): 16 s on 16 vCPUs (Intel Xeon).", "The learned potential PET-OMat, relaxations of the shaken end members, with the choice of their supercell (63 atoms): 1.9 min on 4 vCPUs (AMD EPYC).", "icet and the learned potential PET-OMat, search for a special quasirandom structure, and its relaxation to start DFT from (63 atoms): 41 s on 4 vCPUs (AMD EPYC).", "r²SCAN+rVV10 relaxation, unconverged (63 atoms, 36 k-points, spin-polarised, 6 steps): 15 min on 16 vCPUs (Intel Xeon).", "Together these used 11 vCPU-hours.", "Of these, the runs added for a random alloy's supercell (methods run: r²SCAN+rVV10, a learned potential) used 11 vCPU-hours.", "A calculation may also rest on runs that weren't added for it.", "Its runs, timed or not, include those on its pure end members."]}}